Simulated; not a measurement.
{"formula": "TiMo2Se2S4", "space_group": "P3m1", "property": "Bader charges", "method": {"name": "r²SCAN+rVV10, with Bader's analysis of the density", "program": "our DFT code", "known_error": "In our tests on over 100 crystals, our DFT code's and VASP's mean charges of an element differed by 0.01 e in the median, and by about 0.3 e at most, in perchlorates, where our DFT code's match a calculation with all the electrons."}, "notes": ["A Bader charge is not an oxidation state: in a salt it's usually smaller, and in an alloy it also counts how the atoms share the space.", "Our own script averages the atoms' charges, and gives any maximum of the density on a bond between two like atoms of a non-metal or metalloid to those atoms.", "Electrons between the atoms, as in an electride, count as an atom's unless the density has a maximum there."], "caution": "The crystal's structure or ground state is in some doubt; see the notes after the results.", "structure": {"cell": {"a": 3.261, "c": 19.383}, "sites": [["Ti", "1a", 0, 0, 0], ["Mo", "1a", 0, 0, 0.3546], ["Mo", "1b", "1/3", "2/3", 0.6716], ["Se", "1b", "1/3", "2/3", 0.0856], ["Se", "1b", "1/3", "2/3", 0.9144], ["S", "1a", 0, 0, 0.5928], ["S", "1a", 0, 0, 0.7505], ["S", "1b", "1/3", "2/3", 0.2758], ["S", "1b", "1/3", "2/3", 0.4335]], "relaxed_in": "r²SCAN+rVV10", "starting_structure": "a calculated one from the Alexandria database"}, "values": {"mean_charges_e": {"Ti": 1.58, "Mo": 1.34, "Se": -0.79, "S": -0.67}, "mean_basin_volumes_Å3": {"Ti": 9.3, "Mo": 12.8, "Se": 26.9, "S": 22.5}}, "ground_state": {"method": "r²SCAN+rVV10", "program": "our DFT code", "energy_above_hull_meV_per_atom": 106, "magnetic_order": "none"}, "notes_on_the_results": {"notes": ["The remaining notes are on the crystal's structure and ground state.", "The ground state's bands, in r²SCAN+rVV10, touch or overlap only slightly, and that functional can close a real gap."]}, "run_times": {"this_property": ["Our DFT code, r²SCAN+rVV10 single point with Bader charges (9 atoms, 576 k-points): 48 s on 4 vCPUs (AMD EPYC)."]}}